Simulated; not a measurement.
{"formula": "Na3Np3ZrS8", "space_group": "R-3m", "property": "magnetic ground state among collinear orders", "method": {"name": "r²SCAN", "program": "dft", "known_error": "On compounds of Ce, Yb and the actinides in our tests, it told rightly whether a magnet has a net moment or is an antiferromagnet in 29 of 41, and gave moments to 30 of 43 that have no magnetic order."}, "notes": ["The moments are spins alone, and a site's is that within a sphere whose radius is about 0.4 of its atom's shortest bond.", "A label such as S1 counts that element's sites, in the structure's order.", "The values with spin–orbit coupling rest on a further run, with no atom moved and the spins started along c. All the others leave it out. A small change in an actinide's spin doesn't show that the coupling matters little.", "A partly filled 5f shell has several states in r²SCAN, and a calculation can end in one that is up to 0.1 eV per atom above the lowest, with another gap and another ranking of the magnetic orders.", "The moments on neptunium are the spins alone, without the orbital moment, which opposes the spin and is usually as large or larger. The real moments on neptunium, and their order, may be quite different, or they may vanish.", "r²SCAN puts the filled 5f levels of neptunium too high and the empty ones too low, so the real gap may be much wider than r²SCAN's.", "The ground state's two gaps alone don't show whether spin–orbit coupling has inverted the bands.", "With spin–orbit coupling a gap in r²SCAN is usually too narrow, unless the bands are inverted, so it needn't be nearer the real one than the gap without."], "caution": "Some of these results are doubtful; see the notes after them.", "structure": {"cell": {"a": 8.058, "c": 19.859}, "sites": [["Na", "9d", 0.5, 0, 0.5], ["Np", "9e", 0.5, 0, 0], ["Zr", "3a", 0, 0, 0], ["S", "6c", 0, 0, 0.2556], ["S", "18h", 0.155, 0.845, 0.0731]], "relaxed_in": "r²SCAN", "starting_structure": "a calculated one from the Alexandria database"}, "values": {"magnetic_order": "ferromagnetic", "kind_of_order_is_decided_in_this_method": false, "net_moment_μB_per_formula_unit": 12.0, "magnetisation_T": 0.38, "site_moments_μB": {"Np": 3.62, "Zr": 0.08, "S1": -0.05}, "with_spin_orbit": {"sizes_of_spin_moments_μB": {"Np": 3.47}, "net_spin_moment_μB_per_formula_unit": 11.63}, "without_it_on_the_same_k_points": {"sizes_of_spin_moments_μB": {"Np": 3.62}, "net_spin_moment_μB_per_formula_unit": 12.0}, "list_of_orders": null}, "ground_state": {"method": "r²SCAN", "program": "dft", "energy_above_hull_meV_per_atom": 13}, "notes_on_the_results": {"notes": ["The magnetic order is undecided, since the lowest states are too close to rank with confidence. One of them has opposed spins and no net moment, and the values are for another.", "No state is clearly lower than this one, of those found from eight collinear starts. With the full k-points, and relaxed only where that promised a gain, the best other state lies 0.1 meV per Np lower. That is so slight that parallel spins are shown by convention. The gap depends on the order: in r²SCAN and on the same k-points, another state, with opposed spins and no net moment, has a gap that is 0.09 eV wider.", "The runs that ranked the magnetic orders may have filled the f orbitals differently, so the energies of the first, rougher runs aren't listed.", "A run with spin–orbit coupling can settle in several states, so it was started both afresh and from the saved density of a run without the coupling. The start from the density gives the values with the coupling, since it ended 148 meV per Np atom below the fresh start, which had no gap, or one under 0.05 eV. These starts can't rule out a still lower state. Each run that read the density was on the DFT code, and its time includes a repeat of the run that saved it."]}}